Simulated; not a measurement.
{"formula": "Y2IrPt3Al4", "space_group": "P-4m2", "property": "Bader charges", "method": {"name": "r²SCAN, with Bader's analysis of the density", "program": "our DFT code", "known_error": "In our tests on over 100 crystals, our DFT code's and VASP's mean charges of an element differed by 0.01 e in the median, and by about 0.3 e at most, in perchlorates, where our DFT code's match a calculation with all the electrons."}, "notes": ["Sites are numbered by element in the order of the structure's list, and are given only where an element's atoms differ by 0.05 e or more.", "A Bader charge is not an oxidation state: in a salt it's usually smaller, and in an alloy it also counts how the atoms share the space.", "Our own script averages the atoms' charges, and gives any maximum of the density on a bond between two like atoms of a non-metal or metalloid to those atoms.", "Electrons between the atoms, as in an electride, count as an atom's unless the density has a maximum there.", "The values leave out spin–orbit coupling."], "values": {"mean_charges_e": {"Y": 1.83, "Ir": -2.22, "Pt": -3.04, "Al": 1.92}, "charges_of_unlike_sites_e": {"Pt1": -2.11, "Pt2": -3.5, "Al1": 1.87, "Al2": 1.87, "Al3": 1.96}, "mean_basin_volumes_Å3": {"Y": 15.3, "Ir": 27.0, "Pt": 32.3, "Al": 6.6}}, "structure": {"cell": {"a": 4.186, "c": 10.324}, "sites": [["Y", "2g", 0, 0.5, 0.2436], ["Ir", "1a", 0, 0, 0], ["Pt", "1b", 0.5, 0.5, 0], ["Pt", "2g", 0, 0.5, 0.6359], ["Al", "1c", 0.5, 0.5, 0.5], ["Al", "1d", 0, 0, 0.5], ["Al", "2g", 0, 0.5, 0.8729]], "relaxed_in": "r²SCAN", "starting_structure": "a calculated one from the Alexandria database"}, "ground_state": {"method": "r²SCAN", "program": "our DFT code", "energy_above_hull_meV_per_atom": 15, "magnetic_order": "none"}, "run_times": {"this_property": ["Our DFT code, r²SCAN single point with Bader charges (10 atoms, 486 k-points): 36 s on 4 vCPUs (AMD EPYC)."]}}